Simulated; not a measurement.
{"formula": "Nd2(CO3)3", "space_group": "I2_13", "property": "electric field gradients and quadrupole couplings", "method": {"name": "r²SCAN", "program": "our DFT code", "known_error": "In our tests on 74 crystals, 83 quadrupole couplings of various elements lay typically 10% from the measured ones, and within 25% four times in five, though small ones can be far off."}, "notes": ["The gradients are for atoms at rest. Vzz is the tensor's principal value of largest size. A coupling is the size of eQVzz/h, for the isotope's tabulated quadrupole moment Q (Stone, IAEA, INDC(NDS)-0833, 2021). A site's number counts its element's sites in the structure's order.", "Any hyperfine field from the 4f moments of Nd is left out.", "The remaining notes are on the crystal's structure and ground state.", "Nd is calculated as trivalent, with its 4f electrons held in the core, so their moment and levels are left out. Its PAW file is pslibrary's, regenerated with an added f projector that was set by agreement with VASP.", "The gap in r²SCAN is usually too narrow, but the 4f levels that are left out, above all Pr's and Tb's, can really lie inside a wide gap, and make the real one narrower still."], "values": {"sites": {"Nd": {"Vzz_1e21_V_per_m2": null}, "C": {"Vzz_1e21_V_per_m2": 2.96, "asymmetry": 0.09}, "O1": {"Vzz_1e21_V_per_m2": 10.8, "asymmetry": 0.66, "Vzz_axis": "along ⟨100⟩ (towards a neighbouring C)", "isotope": "17O", "quadrupole_coupling_size_MHz": 6.66, "highest_NQR_line_MHz": 1.86}, "O2": {"Vzz_1e21_V_per_m2": 11.2, "asymmetry": 0.68, "Vzz_axis": "towards a neighbouring C", "isotope": "17O", "quadrupole_coupling_size_MHz": 6.91, "highest_NQR_line_MHz": 1.93}}}, "structure": {"cell": {"a": 9.387}, "sites": [["Nd", "8a", 0.0259, 0.0259, 0.0259], ["C", "12b", 0.3324, 0, 0.25], ["O", "12b", 0.4698, 0, 0.25], ["O", "24c", 0.0064, 0.369, 0.2667]], "relaxed_in": "r²SCAN", "starting_structure": "a guess, made by putting other elements into another crystal's structure, and relaxing or resizing it with learned potentials"}, "ground_state": {"method": "r²SCAN", "program": "our DFT code", "energy_above_hull_meV_per_atom": 0, "magnetic_order_without_4f_moments": "none"}, "notes_on_the_results": {"notes": ["In 10²¹ V/m², Vzz comes out as +6.94 (asymmetry 0.00) at Nd. That isn't given as a value, since the 4f electrons are frozen as a round shell, which leaves out their own gradient.", "By Löwdin's projections, O1's p orbital along the axis of Vzz holds 1.44 electrons, and the two across it 1.71 each on average; O2's p orbital along the axis of Vzz holds 1.43 electrons, and the two across it 1.71 each on average. These counts move charge from anions to cations, so they compare only between sites with like neighbours, and to about 0.03 electron. In our tests such counts followed large changes of a gradient, but not always those of about 10%."]}, "run_times": {"this_property": ["Our DFT code, r²SCAN single point with electric field gradients (28 atoms, 5×5×5 k-mesh): 35 s on 4 vCPUs (Intel Xeon).", "Our DFT code, r²SCAN single point (28 atoms, 5×5×5 k-mesh): 44 s on 4 vCPUs (Intel Xeon).", "Together these used 5.3 vCPU-minutes."]}}